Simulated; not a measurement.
{"formula": "Fe5Si3", "space_group": "P6_3/mcm", "property": "lattice thermal conductivity", "of": {"temperature_K": 300}, "method": {"name": "harmonic phonons by finite displacements in r²SCAN", "program": "Our DFT code for the forces and phonopy 4.13 for the interpolation, with our own scripts for the force constants and sums", "known_error": "In our tests of r²SCAN, 11 of 136 crystals with a measured structure had an imaginary mode, and in 7 crystals whose lowest mode was at 20i to 73i cm⁻¹, VASP's lay within 9 cm⁻¹ of it."}, "notes": ["Its magnetic state has less symmetry than its space group, as has any distortion that comes with it, which can split modes, and where it makes two kinds of one named point, the softer is listed.", "The electrons are smeared by 0.15 eV, which weakens any anomaly that comes from the Fermi surface.", "The k-points can move a metal's low modes far: in our tests a denser mesh raised one by half in one metal, and made a large imaginary one real in another.", "The remaining notes are on the crystal's structure and ground state.", "r²SCAN puts the magnetic metals Cr, Fe and Co too low in energy beside many of their compounds, so one that has been made can seem unstable, most of all where that element is among its competing phases.", "r²SCAN can give a metal moments that are too large, or that the real one lacks, and can choose the wrong order."], "caution": "Some of these results are doubtful; see the notes after them.", "structure": {"cell": {"a": 6.72, "c": 4.671}, "sites": [["Fe", "4d", "1/3", "2/3", 0], ["Fe", "6g", 0.2343, 0, 0.25], ["Si", "6g", 0.6011, 0, 0.25]], "relaxed_in": "r²SCAN", "starting_structure": "a measured one from the Crystallography Open Database"}, "values": {"conductivity_W_per_m_K": null}, "ground_state": {"method": "r²SCAN", "program": "our DFT code", "energy_above_hull_meV_per_atom": 6, "magnetic_order": "antiferromagnetic"}, "notes_on_the_results": {"notes": ["No conductivity was calculated, since the Boltzmann equation needs every phonon to be real.", "The imaginary modes weren't calculated again with more k-points, although too few can make one where the bands are steep.", "There are imaginary modes at 6 of the 6 wavevectors that were calculated. The lowest calculated mode is 164i cm⁻¹ at M. It has 73% of its kinetic energy on Fe and 27% on Si, and moves the atoms mostly perpendicular to c. Si moves furthest. So in r²SCAN the crystal would distort at 0 K, but that functional can invent such a mode in a magnetic metal. In our test it gave a stable ferromagnet (hcp Co) a mode of about 250i cm⁻¹ in two codes, where PBEsol has a real one at 266 cm⁻¹.", "The remaining notes are on the crystal's structure and ground state.", "In its magnetic order, a distortion strains the crystal by up to 1.2% and shifts atoms by up to 0.09 Å, which is averaged out in the structure that is given."]}, "run_times": {"this_property": ["Our DFT code, r²SCAN single point, 66 runs (spin-polarised): from 48 s (32 atoms, 128 k-points) to 7.3 min (64 atoms, 64 k-points) on 16 vCPUs (AMD EPYC), summing to 5.3 h.", "phonopy, phonon spectrum and thermal properties from given force constants (16 atoms): 2 s on 4 vCPUs (Intel Xeon).", "phonopy, phonon density of states from given force constants (16 atoms): 1 s on 4 vCPUs (Intel Xeon).", "Together these used 85 vCPU-hours."]}}